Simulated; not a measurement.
{"material": "amorphous Ge₂₁Sn₆Te₃₈Se₃₅", "nominal_atomic_percent": {"Ge": 21.0, "Se": 35.0, "Sn": 6.0, "Te": 38.0}, "how_its_cells_were_made": "A learned potential (a NEP) cooled 6 melts of about 100 atoms (starting temperature 1200 K) at 0.7 K/ps, under 0.3 GPa, and another, PET-MAD, annealed them. VASP, in r²SCAN+rVV10 without spin, then relaxed each glass's atoms and volume at 0 K. The melts were cooled under a load, which was chosen to bring six trial glasses near their measured densities. So fast a quench leaves more disorder than a real glass has, and the composition may really crystallise or unmix.", "cells": 6, "density": {"method": "The volume that VASP's r²SCAN+rVV10 gave after the learned potential's quench.", "known_error": "It was about 4% under the measured density in 32 chalcogenide glasses and films.", "g_per_cm3": 4.95}, "thermal_conductivity": {"method": "Calculated by the harmonic theory of Allen and Feldman, in r²SCAN+rVV10 without spin, by our plane-wave PAW DFT code. That relaxed each cell's atoms again at its volume, to 0.003 eV/Å, and found its force constants by perturbation theory, at 300 eV and Γ. They were interpolated to 4×4×4 wavevectors, with the long-ranged forces of the Born charges. Those forces are left out in cell 2, where the filled and empty levels at that k-point, which may be a defect's, lie within 0.5 eV, and the levels there are smeared by 0.05 eV. A mode's diffusivity sums its couplings to the others by the heat flux, and we gave that sum's delta function a Gaussian's standard deviation of 0.32 to 0.33 meV, which is four spacings of the lower half of the modes. The modes have Bose–Einstein statistics, and the structure is frozen at every temperature. Anharmonicity, the long free paths of sound waves, any electrons' heat and a film's interfaces are left out.", "known_error": "It usually reads low, and it failed its check on changes. For about 35 chalcogenide glasses and films at room temperature, it gave a median of about 0.75 of the measured value, and 0.6 to 1.15 for eight in ten. Most bulk selenides read about 0.7, as did Ge₂Sb₂Te₅, the best-measured film, while one laboratory's films and two Te-rich glasses mostly read high. It followed the changes among bulk Ge–Ga–Se glasses, but among like tellurides it did worse than assuming none. Other temperatures are unchecked, and many such glasses soften or crystallise below 600 K.", "numerical_tests": "In tests on about ten chalcogenide cells, another k-point moved the value at 300 K by up to 4%, and the recommended 500 eV by about 1% at most. Leaving out the Born charges' forces lowered it by 2 to 6%. VASP's force constants, with our own sum, gave 7% more in one cell. Twice the atoms moved GeSe₂'s by −1 ± 3%.", "cautions": ["Some of these results are doubtful; see the notes after them."], "at_300_k_w_per_m_k": 0.127, "its_standard_error_over_the_cells": 0.003, "by_cell_at_300_k_w_per_m_k": {"1": 0.133, "2": 0.121, "3": 0.131, "4": 0.131, "5": 0.13, "6": 0.116}, "thermal_diffusivity_at_300_k_mm2_per_s": 0.106, "by_temperature_w_per_m_k": {"100 K": 0.119, "150 K": 0.124, "200 K": 0.126, "250 K": 0.127, "300 K": 0.127, "400 K": 0.128, "500 K": 0.128, "600 K": 0.128}, "notes_on_the_results": {"cautions": ["In cells 1 and 2, some interpolated modes away from Γ are imaginary, and are left out."]}}, "minimum_thermal_conductivity": {"method": "Cahill and Pohl's formula, for comparison, with the speeds of sound from Voigt's averages of VASP's r²SCAN+rVV10 elastic constants. For those a learned potential proposed how the ions follow a strain.", "known_error": "It reads high. For about 35 chalcogenides, the value at 300 K was a median 1.3 times the measured one, and 1.1 to 2.1 for eight in ten. Such cells' Young's moduli average about 14% under the measured ones, so the speeds are probably a little low.", "longitudinal_and_transverse_speeds_km_per_s": [2.19, 1.18], "at_300_k_w_per_m_k": 0.24, "at_high_temperature_w_per_m_k": 0.25}, "thermodynamics": {"method": "Our harmonic sums over the same r²SCAN+rVV10 modes of our DFT code, at constant volume.", "known_error": "They weren't checked against measurements. They leave out anharmonicity, expansion, the glass transition and the configurational entropy.", "heat_capacity_j_per_g_k": {"100 K": 0.189, "150 K": 0.218, "200 K": 0.232, "250 K": 0.239, "300 K": 0.243, "400 K": 0.247, "500 K": 0.249, "600 K": 0.25}, "vibrational_entropy_at_300_k_j_per_k_and_mole_of_atoms": 44.8, "zero_point_energy_mev_per_atom": 23.1}, "vibrations": {"method": "Our sums over the same harmonic r²SCAN+rVV10 modes and Allen–Feldman diffusivities of our DFT code, with the cells pooled. A participation ratio is 1 where all atoms share a mode's energy equally.", "known_error": "They weren't checked against measurements. In four cells of various glasses, VASP's wavenumbers agreed within about 5 cm⁻¹ (root mean square). So small a cell describes the lowest band poorly, and overstates a localised mode's participation ratio.", "columns": ["per cent of the modes", "their mean diffusivity in mm²/s", "per cent of the conductivity at 300 K", "their mean participation ratio at Γ", "per cent of the infrared intensity at Γ, by the Born charges of cells 1, 3, 4, 5 and 6"], "by_wavenumber_per_cm": {"0 to 20": [3.2, 0.445, 14.2, 0.38, 0.4], "20 to 40": [10.6, 0.262, 27.3, 0.42, 1.8], "40 to 60": [13.1, 0.183, 23.4, 0.43, 4.5], "60 to 80": [13.2, 0.13, 16.7, 0.43, 5.6], "80 to 100": [10.6, 0.081, 8.4, 0.37, 6.7], "100 to 120": [6.5, 0.051, 3.2, 0.25, 5.7], "120 to 140": [5.0, 0.033, 1.6, 0.16, 6.6], "140 to 160": [5.4, 0.024, 1.2, 0.12, 7.0], "160 to 180": [6.4, 0.016, 0.9, 0.11, 5.6], "180 to 200": [4.4, 0.013, 0.5, 0.09, 6.0], "200 to 220": [3.3, 0.011, 0.3, 0.07, 7.5], "220 to 240": [5.2, 0.016, 0.7, 0.08, 12.9], "240 to 260": [4.2, 0.017, 0.6, 0.09, 12.1], "260 to 280": [4.1, 0.015, 0.5, 0.1, 8.3], "280 to 300": [3.5, 0.01, 0.3, 0.08, 6.2], "300 to 320": [1.3, 0.007, 0.1, 0.06, 3.1]}}, "dielectric_response": {"method": "Perturbation theory in r²SCAN+rVV10 by our DFT code, on one shifted k-point, with the ions' part from the harmonic modes at Γ. One soft mode can dominate that part in a cell, so these are medians over cells 1, 3, 4, 5 and 6.", "known_error": "These weren't checked against measurements, and defect levels in a quenched cell's gap can inflate them. In 99 chalcogenide cells the electronic constant was a median 6% above that of a method in VASP, and the static one 9%. In cells 1, 3, 4, 5 and 6, the program warned that the k-points may be too few for this response.", "electronic_dielectric_constant": 10.9, "static_dielectric_constant": 19.6, "mean_born_charges_e": {"Ge": 2.36, "Se": -1.58, "Sn": 2.99, "Te": -0.26}}, "run_times": ["r²SCAN+rVV10 relaxation, perturbation theory with a field and Allen–Feldman sums in our DFT code, 5 runs (100 atoms): 2,554 to 3,620 s each on 16 vCPUs (AMD EPYC).", "r²SCAN+rVV10 relaxation, perturbation theory and Allen–Feldman sums in our DFT code (100 atoms): 2,871 s on 16 vCPUs (AMD EPYC)."]}